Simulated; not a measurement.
{"property": "core-level binding energies and their shifts (XPS)", "surface": "bare Mo(110)", "species": "MeSH (methanethiol), after a reaction on the surface. It is split into CH3S (bonded to the surface's Mo) and H (bonded to the surface's Mo). Within the adsorbate 1 S–H bond opened.", "structure_from": "r²SCAN+rVV10 in our DFT code relaxed it, after a search with a learned potential. That search was for the whole adsorbate and met this product on the way, so other products may lie lower, and the barrier to it wasn't calculated. In that functional it lies at -3.54 eV from the clean slab and the free adsorbate.", "series": ["Core levels of the products of the adsorption of H2S and the thiols, RSH, on bare Mo(110), changing the group R", "Core levels of the products of the adsorption of MeSH on the close-packed faces of bare metals, changing the metal", "Core levels of the products of the adsorption of MeSH on the metals, nitrides and oxides that meet in selective deposition, changing the surface"], "slab": "The slab was cut from the bulk crystal, with 4 atomic layers. The lowest 2 are held at the bulk's places. Here its cell has 64 Mo, C, S and 4 H in all, on 1.12 nm², which makes 0.89 of the added species per nm².", "definition": "A binding energy is the energy that takes one electron out of that atom's core shell, with the other electrons relaxed and the nuclei held, as in the main line of an X-ray photoelectron spectrum (XPS). It counts from the Fermi level. For a shift from a gas, the clean face's work function is added. A shift is this line less the other, so that a positive one is a higher binding energy. Its initial-state part is the change in the depth of the shell's Kohn–Sham level without a hole, and its final-state part is the rest, which is negative where the hole is better screened. Satellites, multiplets and vibrations are left out.", "method": "Plane-wave PAW DFT in VASP 6.6.1, in r²SCAN, RPBE and PBEsol, all on that one structure, with a cutoff of 450 eV, real-space projectors, Gaussian smearing of 0.15 eV, a Γ-centred 3×3 mesh, and the Coulomb kernel cut off across the vacuum. The PAW files are Mo_sv, C, S_GW and H. Each energy is the difference of two self-consistent total energies, with and without the hole (ΔSCF). The hole is spherical and has no spin, and the rest of the core is frozen. The runs have no spin. The electron goes to the Fermi level. Our own classical correction, for a charge and its mirror image with the calculated dipole, takes out the repulsion of the hole's periodic images. Charges are Bader's, from critic2, and count the hole's own. They're only a rough guide to a shift, since a hole makes its atom's basin swell, and the border between two atoms of one element moves easily. So a species' gain of Bader electrons overstates what the hole draws from the slab, most of all where its atom is bonded to the surface. A bond here is a distance within about 0.4 Å of the sum of two covalent radii.", "scale": "The calculation gives only differences, so each functional is made to match one measured line of each element, which no shift depends on: S 2p3/2 at 170.2 eV in H2S gas (as given by Jolly, 1980); C 1s at 290.84 eV in CH4 gas (as given by Wang and Chong, 2025); Mo 3d5/2 at 227.9 eV from the Fermi level in molybdenum (as given by the X-Ray Data Booklet).", "known_errors": "Our lab check was on faces of metals, clean and with atoms or small molecules. r²SCAN missed 19 measured shifts of the substrate's own top atoms by 0.07 eV on average, or 20% of their mean size (RPBE by 0.06 eV and PBEsol by 0.06 eV), and by 0.1 at most, and had the right sign in 15 of the 15 of 0.2 eV or more. It missed 34 binding energies by 0.20 eV on average, or 0.05% (RPBE by 0.26 eV and PBEsol by 0.27 eV), and by 0.7 at most. In a change of those from one species or surface to another it missed by 0.29 eV, or 23% of the changes' mean size. That met our own marks. It had no case like this one, with such a species on this sort of substrate, so these values' errors may be larger. On the molecules by which we chose the PAW files, r²SCAN's shifts differed on average from those of all-electron PySCF, whose whole core relaxes, by 0.29 eV for S (6%; 6 molecules; 0.05 eV in the final-state part alone), 0.05 eV for C (1%; 10 molecules; 0.03 eV in the final-state part alone) and 0.17 eV for Mo (3%; 4 molecules; 0.04 eV in the final-state part alone). In tests on Al, Cu or Ru, a line moved by 0.02 eV on average and 0.07 at most with the holes twice as far apart, at the same coverage (6 holes, in PBEsol); by 0.01 eV on average and 0.02 at most with a finer k-mesh (6 holes, in PBEsol); by 0.04 eV on average and 0.14 at most with a cutoff of 600 eV and exact projectors (6 holes, in r²SCAN). At the top of a tall species the holes' distance moved one by 0.11 eV. No thicker slab of a metal was tested. No shift of a surface species from a free molecule was checked against measurements, and such a one also has the error of the face's vacuum level. The lines are for this coverage, and include the field of the species in the other cells. In three PBEsol tests outside metals, a quarter of the coverage moved a line by 0.14 to 0.37 eV, or 14 to 27% of the species' change to the vacuum level. A line also depends on its structure: bonds 0.02 Å shorter moved one molecule's Hf 4f by 0.22 eV.", "substrate": {"about": "Its own lines are of a hole in a supercell of 64 atoms of the bulk crystal, at the slab's calculated lattice. The scales' crystals have lattices of their own, so even a pure metal's line can differ a little from the one that sets its scale.", "binding_energy_eV": {"Mo 3d5/2": {"r²SCAN": 227.9, "RPBE": 227.9, "PBEsol": 227.9}}, "clean_face's_work_function_eV": {"r²SCAN": 4.63, "RPBE": 4.45, "PBEsol": 4.74}, "work_function_with_the_species_in_r²SCAN_eV": 3.98}, "lines": [{"line": "S 2p3/2", "atom": "S1", "which_is": "S in CH3S, bonded to C, and to 3 Mo of the surface", "atoms_like_it_with_itself": 1, "bond_lengths_ang": {"C": [1.83], "surface Mo": [2.41, 2.41, 2.46]}, "height_over_the_clean_face's_outermost_heavy_atom_ang": 1.8, "binding_energy_eV": {"r²SCAN": 162.86, "RPBE": 162.88, "PBEsol": 162.96}, "shifts": [{"from": "free MeSH's S bonded to H and C", "eV": {"r²SCAN": -1.97, "RPBE": -2.13, "PBEsol": -1.81}, "initial-state_part_in_r²SCAN_eV": 1.89, "final-state_part_in_r²SCAN_eV": -3.86}], "in_r²SCAN": {"bader_charge_without_and_with_the_hole_e": [-0.66, -0.55], "species'_gain_of_bader_electrons_with_the_hole": 0.77, "correction_for_the_hole's_images_already_included_eV": 0.0}}, {"line": "C 1s", "atom": "C2", "which_is": "C in CH3S, bonded to 3 H and S", "atoms_like_it_with_itself": 1, "bond_lengths_ang": {"H": [1.09, 1.09, 1.09], "S": [1.83]}, "height_over_the_clean_face's_outermost_heavy_atom_ang": 3.6, "binding_energy_eV": {"r²SCAN": 284.9, "RPBE": 284.89, "PBEsol": 284.89}, "shifts": [{"from": "free MeSH's C bonded to 3 H and S", "eV": {"r²SCAN": -2.06, "RPBE": -2.2, "PBEsol": -1.97}, "initial-state_part_in_r²SCAN_eV": 1.01, "final-state_part_in_r²SCAN_eV": -3.07}], "in_r²SCAN": {"bader_charge_without_and_with_the_hole_e": [-0.12, -1.09], "species'_gain_of_bader_electrons_with_the_hole": 0.72, "correction_for_the_hole's_images_already_included_eV": -0.05}}, {"line": "Mo 3d5/2", "atom": "Mo3", "which_is": "surface Mo bonded to H and 10 Mo, and to S of the species", "atoms_like_it_with_itself": 1, "bond_lengths_ang": {"H": [1.91], "Mo": "2.70 to 3.17", "species S": [2.46]}, "height_over_the_clean_face's_outermost_heavy_atom_ang": 0.1, "binding_energy_eV": {"r²SCAN": 227.82, "RPBE": 227.81, "PBEsol": 227.8}, "shifts": [{"from": "the substrate's own line", "eV": {"r²SCAN": -0.07, "RPBE": -0.09, "PBEsol": -0.1}, "initial-state_part_in_r²SCAN_eV": 0.0, "final-state_part_in_r²SCAN_eV": -0.07}], "in_r²SCAN": {"bader_charge_without_and_with_the_hole_e": [0.34, -0.12], "correction_for_the_hole's_images_already_included_eV": 0.0}}, {"line": "Mo 3d5/2", "atom": "Mo4", "which_is": "surface Mo bonded to H and 10 Mo", "atoms_like_it_with_itself": 2, "bond_lengths_ang": {"H": [2.05], "Mo": "2.67 to 3.15"}, "height_over_the_clean_face's_outermost_heavy_atom_ang": 0.0, "binding_energy_eV": {"r²SCAN": 227.75, "RPBE": 227.73, "PBEsol": 227.73}, "shifts": [{"from": "the substrate's own line", "eV": {"r²SCAN": -0.15, "RPBE": -0.17, "PBEsol": -0.17}, "initial-state_part_in_r²SCAN_eV": -0.01, "final-state_part_in_r²SCAN_eV": -0.14}], "in_r²SCAN": {"bader_charge_without_and_with_the_hole_e": [0.07, -0.36], "correction_for_the_hole's_images_already_included_eV": 0.0}}, {"line": "Mo 3d5/2", "atom": "Mo5", "which_is": "surface Mo bonded to 10 Mo, and to S of the species", "atoms_like_it_with_itself": 2, "bond_lengths_ang": {"Mo": "2.69 to 3.22", "species S": [2.41]}, "height_over_the_clean_face's_outermost_heavy_atom_ang": 0.0, "binding_energy_eV": {"r²SCAN": 227.72, "RPBE": 227.71, "PBEsol": 227.71}, "shifts": [{"from": "the substrate's own line", "eV": {"r²SCAN": -0.17, "RPBE": -0.19, "PBEsol": -0.19}, "initial-state_part_in_r²SCAN_eV": -0.06, "final-state_part_in_r²SCAN_eV": -0.11}], "in_r²SCAN": {"bader_charge_without_and_with_the_hole_e": [0.12, -0.32], "correction_for_the_hole's_images_already_included_eV": 0.0}}], "agreement_of_the_functionals": {"shifts_whose_sign_they_agree_on": 4, "shifts_whose_sign_they_disagree_on": 0, "other_shifts_within_0.1_eV_of_zero_in_one_or_more": 1, "their_mean_span": "0.12 eV, or 14% of the shifts' mean size"}, "clean_face's_top_atoms'_binding_energies_in_r²SCAN_eV": ["Mo bonded to 10 Mo, 0.0 Å deep: 227.71", "Mo bonded to 14 Mo, 2.1 Å deep: 228.03"], "structure": {"about": "In Å, with z along the outward normal. The atoms with lines are numbered, and the rest of the species and the slab's nearest atoms follow.", "cell_ang": [[10.891, 0.0, 0.0], [-3.63, 10.268, 0.0], [0.0, 0.0, 21.0]], "atoms": ["S1 0.00 0.00 0.00", "C2 0.21 -0.15 1.81", "Mo3 1.49 -1.05 -1.66", "Mo4 4.19 -1.03 -1.73", "Mo5 0.56 1.58 -1.74", "H 0.15 -1.21 2.06", "H 1.18 0.27 2.06", "H -0.59 0.41 2.29", "H 2.77 -1.96 -0.57", "Mo -1.30 -1.06 -1.74", "Mo 3.27 -2.31 -3.88", "Mo 5.10 0.25 -3.90", "Mo -0.35 0.25 -3.89", "Mo 1.47 2.85 -3.93", "Mo -0.35 4.11 -1.75", "Mo 2.37 -3.60 -1.73", "Mo 6.90 -1.04 -1.75", "Mo 0.54 -2.31 -3.88", "Mo 2.36 0.26 -3.88", "Mo 3.28 1.54 -1.77", "Mo 5.12 -3.62 -1.76", "Mo -2.21 1.57 -1.71", "Mo -1.25 2.81 -3.88", "Mo 6.00 -2.32 -3.89", "Mo 2.38 4.10 -1.76", "Mo 6.01 1.51 -1.75", "Mo -0.36 -3.61 -1.77"]}, "run_times": ["the ground state of a slab in VASP, in PBEsol and then RPBE and then r²SCAN (70 atoms): 1,656 s on 16 vCPUs (Intel Xeon).", "a core hole of a slab in VASP, in PBEsol and then RPBE and then r²SCAN, 5 runs (70 atoms): 1,853 to 4,164 s each on 16 vCPUs (AMD EPYC)."]}